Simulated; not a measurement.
{"formula": "CaRh2GeSi", "space_group": "I4mm", "property": "relaxed structure and formation energy", "method": {"name": "r²SCAN", "program": "dft", "known_error": "On alloys and other crystals with few anions or none in our tests, it missed measured formation enthalpies by 0.05 eV per atom and volumes by 1.5% on average. Its competing phases and elements may have used one too. Put on one zero, their energies agreed within 0.13 meV per atom in nine of ten, but about one magnetic run in fifty ended in another state."}, "notes": ["A learned potential took the relaxation's first steps, and DFT finished it. No distortion of lower symmetry was looked for, except any that an order of spins or orbitals brings, so the crystal may be unstable against one.", "The hull is built from a list of measured and predicted phases of these elements, in the same method. Most of those were relaxed by a learned potential and then loosely by DFT, which in a few left the potential's cell as it was.", "In our tests the cohesive energies of 22 transition metals missed by 0.4 eV per atom on average, and a compound carries its elements' errors in proportion.", "The states at the Fermi level are averaged over about 0.1 eV.", "The formation energy is relative to fcc Ca, fcc Rh, diamond Ge and diamond Si.", "Our list of phases has no other structure of this formula, so none was compared."], "values": {"formation_energy_eV_per_atom": -0.96, "energy_above_hull_meV_per_atom": 0, "cohesive_energy_eV_per_atom": 5.26, "band_gap_eV": 0.0, "states_at_fermi_level_per_eV_per_atom": 0.27, "unenhanced_sommerfeld_coefficient_mJ_per_K2_per_mol_of_atoms": 0.65, "density_g_per_cm3": 6.69, "volume_Å3_per_atom": 17.21, "magnetic_order": "none", "dimensions_of_bonding": 3, "is_polar": true, "nearest_neighbours_Å": {"Rh–Si": 2.36, "Rh–Ge": 2.46, "Ca–Ge": 3.16}, "neighbours": {"Ca": "4 Ge at 3.16 Å, 4 Si at 3.20 Å and 8 Rh (4 at 3.24 and 4 at 3.32 Å) [1 more Si at 3.77 Å]", "Rh": "2 Si at 2.36 Å, 2 Ge at 2.46 Å, 4 Rh at 2.90 Å and 4 Ca (2 at 3.24 and 2 at 3.32 Å)", "Ge": "4 Rh at 2.46 Å, 1 Si at 2.60 Å and 4 Ca at 3.16 Å", "Si": "4 Rh at 2.36 Å, 1 Ge at 2.60 Å and 4 Ca at 3.20 Å [1 more Ca at 3.77 Å]"}, "lowest_mixture_of_other_formulas": [{"formula": "CaRh2Ge2", "space_group": "I4/mmm", "share_of_atoms": 0.5, "formation_energy_eV_per_atom": -0.867, "structure_is_from": "the Materials Project"}, {"formula": "CaRh2Si2", "space_group": "I4/mmm", "share_of_atoms": 0.5, "formation_energy_eV_per_atom": -1.046, "structure_is_from": "the Materials Project"}], "energy_above_that_mixture_meV_per_atom": -4}, "structure": {"cell": {"a": 4.105, "c": 10.217}, "sites": [["Ca", "2a", 0, 0, 0], ["Rh", "4b", 0, 0.5, 0.2448], ["Ge", "2a", 0, 0, 0.3772], ["Si", "2a", 0, 0, 0.6312]], "relaxed_in": "r²SCAN", "before_relaxation": {"source": "a calculated one from the Open Quantum Materials Database", "space_group": "I4mm", "cell": {"a": 4.139, "c": 10.236}, "sites": [["Ca", "2a", 0, 0, 0], ["Rh", "4b", 0, 0.5, 0.2446], ["Ge", "2a", 0, 0, 0.3783], ["Si", "2a", 0, 0, 0.6304]]}}, "notes_on_the_results": {"notes": ["The relaxed crystal is itself among the listed phases, one from OQMD.", "No lower state came from starting with parallel spins."]}, "run_times": {"relaxation_and_ground_state": ["The learned potential PET-MAD, first guess at the structure, which DFT may not use (5 atoms): 17 s on 4 vCPUs (AMD EPYC).", "r²SCAN single point, 5 runs (5 atoms): from 7 s (400 k-points, light settings) to 15 s (972 k-points) on 4 vCPUs (AMD EPYC), summing to 54 s.", "r²SCAN relaxation (5 atoms, 512 k-points, 6 steps): 16 s on 4 vCPUs (AMD EPYC).", "r²SCAN single point with band energies (5 atoms, 512 k-points, bands at 210 k-points): 24 s on 4 vCPUs (AMD EPYC).", "Together these used 7.4 vCPU-minutes."]}}